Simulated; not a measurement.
{"material": "amorphous Hf₀.₉Nb₀.₁O₂.₀₅ on GaN", "family": "amorphous insulators on GaN and silicon carbide", "design": {"channel": "GaN", "host": "Hf", "guest": "Nb", "share": 0.1, "nitrogen": 0}, "what": "one periodic stack of amorphous Hf₀.₉Nb₀.₁O₂.₀₅ and GaN(0001), with two interfaces", "formula": "Ga120Hf32Nb4H18N120O83", "method": "Quenched from the melt with the learned potential PET-MAD, and partly relaxed in r²SCAN with the channel's inner planes held. The barriers use this stack's line-up, HSE06 edges for the channel, and dielectric-dependent PBE0 edges for the vibrating glass. The channel is two mirrored halves, whose backs are capped with hydrogen and face each other across a gap.", "check_against_measurements": {"summary": "Barriers for holes were compared with 18 photoemission values from three groups, mostly of simple oxides on GaN. A change of insulator within one group's values was 0.63 eV off, against 1.03 eV for predicting no change, but among the metal oxides alone it was hardly better than predicting no change. Barriers for electrons failed the same check (1.6 eV off, no better than no change), and oxynitrides, the interface's own dipole and the other properties are unchecked.", "properties": {"barrier for holes": {"bar": "missed, with an error in a change of 0.63 eV, where 0.5 was allowed and predicting no change gives 1.03", "least_change_taken_as_resolved": "0.65 eV"}}, "failed": {"barrier for electrons": "an error in a change of 1.63 eV, against a bar of 0.50 and 1.60 for predicting no change"}}, "known_limit": "Against 12 measured cases on GaN and SiC, ten of this method's conduction edges were within about 0.8 eV, as often high as low. MgO's was about 3 eV too low, and that of an oxide of Al and Ti 1.5 eV too high. So a change in the barrier for electrons between insulators was no better than predicting none.", "caveats": ["By our own rule, a cell is partly crystallised if its cations' strongest Bragg peak is over half a perfect crystal's. Glassy ones have 0.15 to 0.4 of it, and some lie between.", "The hybrid's gaps of these glasses can miss those of real films by about 2 eV either way. Silica's is 9.9 eV against a measured 8.9 (Afanas'ev and Stesmans, 2000), and MgO's barriers on GaN are 2.3 eV for holes and 0.1 for electrons, against a measured 1.2 and 2.8 (Supardan and colleagues, 2019)."], "against_photoemission": "This very pair wasn't compared. In the check's HfO₂ on GaN, the barrier for holes is 0.31 eV above the median of 2 series of measurements (whose values span 1.3 eV). This design may miss by another amount.", "quench_ps": 13.8, "partly_crystallised": false, "strongest_bragg_peak_of_the_cations": 0.293, "barriers_ev": {"electrons": 1.933, "holes": 0.797}, "r2scan_gap_at_one_k_point_ev": 2.428, "largest_force_left_ev_angstrom": 0.561, "structure_from_learned_potential": {"lattice_angstrom": [[9.567, 5.524, 0.0], [-9.567, 5.524, 0.0], [0.0, 0.0, 46.741]], "sites_fractional": [["Ga", 0.9992, 0.5026, 0.5987], ["Ga", 0.1642, 0.8346, 0.6004], ["Ga", 0.9994, 0.0009, 0.6009], ["Ga", 0.1715, 0.3361, 0.6], ["Ga", 0.332, 0.6683, 0.5987], ["Ga", 0.3391, 0.1701, 0.6005], ["Ga", 0.498, 0.5004, 0.599], ["Ga", 0.6662, 0.8337, 0.6005], ["Ga", 0.5, 0.9995, 0.601], ["Ga", 0.6676, 0.3335, 0.6009], ["Ga", 0.8271, 0.6643, 0.6048], ["Ga", 0.8304, 0.1621, 0.5991], ["N", 0.1632, 0.6685, 0.5858], ["N", 0.3344, 0.0008, 0.5869], ["N", 0.1706, 0.1692, 0.5871], ["N", 0.3316, 0.5017, 0.5856], ["N", 0.5008, 0.8357, 0.5862], ["N", 0.5024, 0.335, 0.5863], ["N", 0.666, 0.6671, 0.5874], ["N", 0.8345, 0.9997, 0.5862], ["N", 0.6659, 0.1652, 0.5868], ["N", 0.8315, 0.502, 0.5876], ["N", 0.994, 0.8295, 0.588], ["N", 0.0002, 0.332, 0.5873], ["Ga", 0.1662, 0.6673, 0.5444], ["Ga", 0.3337, 0.0001, 0.545], ["Ga", 0.1673, 0.1668, 0.5451], ["Ga", 0.333, 0.5002, 0.5443], ["Ga", 0.5007, 0.8342, 0.5447], ["Ga", 0.5003, 0.3332, 0.5447], ["Ga", 0.6675, 0.6671, 0.5454], ["Ga", 0.8337, 0.9997, 0.5447], ["Ga", 0.6661, 0.1663, 0.5448], ["Ga", 0.8326, 0.501, 0.5454], ["Ga", 0.9984, 0.8319, 0.5458], ["Ga", 0.0003, 0.333, 0.5448], ["N", 0.0, 0.5, 0.531], ["N", 0.1667, 0.8333, 0.531], ["N", 0.0, 0.0, 0.531], ["N", 0.1667, 0.3333, 0.531], ["N", 0.3333, 0.6667, 0.531], ["N", 0.3333, 0.1667, 0.531], ["N", 0.5, 0.5, 0.531], ["N", 0.6667, 0.8333, 0.531], ["N", 0.5, 0.0, 0.531], ["N", 0.6667, 0.3333, 0.531], ["N", 0.8333, 0.6667, 0.531], ["N", 0.8333, 0.1667, 0.531], ["Ga", 0.0, 0.5, 0.4891], ["Ga", 0.1667, 0.8333, 0.4891], ["Ga", 0.0, 0.0, 0.4891], ["Ga", 0.1667, 0.3333, 0.4891], ["Ga", 0.3333, 0.6667, 0.4891], ["Ga", 0.3333, 0.1667, 0.4891], ["Ga", 0.5, 0.5, 0.4891], ["Ga", 0.6667, 0.8333, 0.4891], ["Ga", 0.5, 0.0, 0.4891], ["Ga", 0.6667, 0.3333, 0.4891], ["Ga", 0.8333, 0.6667, 0.4891], ["Ga", 0.8333, 0.1667, 0.4891], ["N", 0.1667, 0.6667, 0.4755], ["N", 0.3333, 1.0, 0.4755], ["N", 0.1667, 0.1667, 0.4755], ["N", 0.3333, 0.5, 0.4755], ["N", 0.5, 0.8333, 0.4755], ["N", 0.5, 0.3333, 0.4755], ["N", 0.6667, 0.6667, 0.4755], ["N", 0.8333, 1.0, 0.4755], ["N", 0.6667, 0.1667, 0.4755], ["N", 0.8333, 0.5, 0.4755], ["N", 0.0, 0.8333, 0.4755], ["N", 1.0, 0.3333, 0.4755], ["Ga", 0.1667, 0.6667, 0.4336], ["Ga", 0.3333, 1.0, 0.4336], ["Ga", 0.1667, 0.1667, 0.4336], ["Ga", 0.3333, 0.5, 0.4336], ["Ga", 0.5, 0.8333, 0.4336], ["Ga", 0.5, 0.3333, 0.4336], ["Ga", 0.6667, 0.6667, 0.4336], ["Ga", 0.8333, 1.0, 0.4336], ["Ga", 0.6667, 0.1667, 0.4336], ["Ga", 0.8333, 0.5, 0.4336], ["Ga", 0.0, 0.8333, 0.4336], ["Ga", 1.0, 0.3333, 0.4336], ["N", 0.0, 0.5, 0.4199], ["N", 0.1667, 0.8333, 0.4199], ["N", 0.0, 0.0, 0.4199], ["N", 0.1667, 0.3333, 0.4199], ["N", 0.3333, 0.6667, 0.4199], ["N", 0.3333, 0.1667, 0.4199], ["N", 0.5, 0.5, 0.4199], ["N", 0.6667, 0.8333, 0.4199], ["N", 0.5, 0.0, 0.4199], ["N", 0.6667, 0.3333, 0.4199], ["N", 0.8333, 0.6667, 0.4199], ["N", 0.8333, 0.1667, 0.4199], ["Ga", 0.0, 0.5, 0.378], ["Ga", 0.1667, 0.8333, 0.378], ["Ga", 0.0, 0.0, 0.378], ["Ga", 0.1667, 0.3333, 0.378], ["Ga", 0.3333, 0.6667, 0.378], ["Ga", 0.3333, 0.1667, 0.378], ["Ga", 0.5, 0.5, 0.378], ["Ga", 0.6667, 0.8333, 0.378], ["Ga", 0.5, 0.0, 0.378], ["Ga", 0.6667, 0.3333, 0.378], ["Ga", 0.8333, 0.6667, 0.378], ["Ga", 0.8333, 0.1667, 0.378], ["N", 0.1667, 0.6667, 0.3643], ["N", 0.3333, 1.0, 0.3643], ["N", 0.1667, 0.1667, 0.3643], ["N", 0.3333, 0.5, 0.3643], ["N", 0.5, 0.8333, 0.3643], ["N", 0.5, 0.3333, 0.3643], ["N", 0.6667, 0.6667, 0.3643], ["N", 0.8333, 1.0, 0.3643], ["N", 0.6667, 0.1667, 0.3643], ["N", 0.8333, 0.5, 0.3643], ["N", 0.0, 0.8333, 0.3643], ["N", 1.0, 0.3333, 0.3643], ["H", 0.3333, 1.0, 0.3425], ["H", 0.1667, 0.1667, 0.3425], ["H", 0.3333, 0.5, 0.3425], ["H", 0.5, 0.8333, 0.3425], ["H", 0.6667, 0.6667, 0.3425], ["H", 0.6667, 0.1667, 0.3425], ["H", 0.8333, 0.5, 0.3425], ["H", 0.0, 0.8333, 0.3425], ["H", 1.0, 0.3333, 0.3425], ["Ga", 0.9984, 0.5048, 0.9975], ["Ga", 0.1651, 0.834, 0.999], ["Ga", 0.9968, 0.0002, 0.0068], ["Ga", 0.1598, 0.3369, 0.9961], ["Ga", 0.33, 0.6649, 0.0006], ["Ga", 0.3298, 0.1683, 0.9991], ["Ga", 0.4975, 0.4992, 0.0001], ["Ga", 0.6597, 0.8305, 0.9998], ["Ga", 0.4954, 0.9956, 0.0004], ["Ga", 0.6599, 0.3314, 0.9999], ["Ga", 0.8282, 0.6632, 0.0022], ["Ga", 0.8316, 0.1748, 0.9996], ["N", 0.1628, 0.6674, 0.0134], ["N", 0.3299, 0.001, 0.0127], ["N", 0.1621, 0.1701, 0.0127], ["N", 0.3288, 0.4954, 0.0128], ["N", 0.4977, 0.8324, 0.0148], ["N", 0.4959, 0.3329, 0.0143], ["N", 0.6634, 0.6671, 0.0143], ["N", 0.8287, 0.0022, 0.0121], ["N", 0.6613, 0.165, 0.0138], ["N", 0.8294, 0.4963, 0.0133], ["N", 0.9964, 0.8327, 0.0144], ["N", 0.9978, 0.3385, 0.0133], ["Ga", 0.1658, 0.6661, 0.0551], ["Ga", 0.3331, 0.0003, 0.055], ["Ga", 0.1684, 0.1698, 0.0555], ["Ga", 0.3325, 0.4989, 0.0548], ["Ga", 0.4995, 0.8332, 0.0558], ["Ga", 0.5001, 0.3336, 0.0555], ["Ga", 0.6657, 0.6664, 0.0558], ["Ga", 0.8308, 0.0004, 0.0558], ["Ga", 0.6658, 0.1666, 0.0554], ["Ga", 0.8333, 0.4983, 0.0553], ["Ga", 0.0002, 0.832, 0.0565], ["Ga", 0.0006, 0.3349, 0.0548], ["N", 0.0, 0.5, 0.0693], ["N", 0.1667, 0.8333, 0.0693], ["N", 0.0, 0.0, 0.0693], ["N", 0.1667, 0.3333, 0.0693], ["N", 0.3333, 0.6667, 0.0693], ["N", 0.3333, 0.1667, 0.0693], ["N", 0.5, 0.5, 0.0693], ["N", 0.6667, 0.8333, 0.0693], ["N", 0.5, 0.0, 0.0693], ["N", 0.6667, 0.3333, 0.0693], ["N", 0.8333, 0.6667, 0.0693], ["N", 0.8333, 0.1667, 0.0693], ["Ga", 0.0, 0.5, 0.1111], ["Ga", 0.1667, 0.8333, 0.1111], ["Ga", 0.0, 0.0, 0.1111], ["Ga", 0.1667, 0.3333, 0.1111], ["Ga", 0.3333, 0.6667, 0.1111], ["Ga", 0.3333, 0.1667, 0.1111], ["Ga", 0.5, 0.5, 0.1111], ["Ga", 0.6667, 0.8333, 0.1111], ["Ga", 0.5, 0.0, 0.1111], ["Ga", 0.6667, 0.3333, 0.1111], ["Ga", 0.8333, 0.6667, 0.1111], ["Ga", 0.8333, 0.1667, 0.1111], ["N", 0.1667, 0.6667, 0.1248], ["N", 0.3333, 1.0, 0.1248], ["N", 0.1667, 0.1667, 0.1248], ["N", 0.3333, 0.5, 0.1248], ["N", 0.5, 0.8333, 0.1248], ["N", 0.5, 0.3333, 0.1248], ["N", 0.6667, 0.6667, 0.1248], ["N", 0.8333, 1.0, 0.1248], ["N", 0.6667, 0.1667, 0.1248], ["N", 0.8333, 0.5, 0.1248], ["N", 0.0, 0.8333, 0.1248], ["N", 1.0, 0.3333, 0.1248], ["Ga", 0.1667, 0.6667, 0.1667], ["Ga", 0.3333, 1.0, 0.1667], ["Ga", 0.1667, 0.1667, 0.1667], ["Ga", 0.3333, 0.5, 0.1667], ["Ga", 0.5, 0.8333, 0.1667], ["Ga", 0.5, 0.3333, 0.1667], ["Ga", 0.6667, 0.6667, 0.1667], ["Ga", 0.8333, 1.0, 0.1667], ["Ga", 0.6667, 0.1667, 0.1667], ["Ga", 0.8333, 0.5, 0.1667], ["Ga", 0.0, 0.8333, 0.1667], ["Ga", 1.0, 0.3333, 0.1667], ["N", 0.0, 0.5, 0.1804], ["N", 0.1667, 0.8333, 0.1804], ["N", 0.0, 0.0, 0.1804], ["N", 0.1667, 0.3333, 0.1804], ["N", 0.3333, 0.6667, 0.1804], ["N", 0.3333, 0.1667, 0.1804], ["N", 0.5, 0.5, 0.1804], ["N", 0.6667, 0.8333, 0.1804], ["N", 0.5, 0.0, 0.1804], ["N", 0.6667, 0.3333, 0.1804], ["N", 0.8333, 0.6667, 0.1804], ["N", 0.8333, 0.1667, 0.1804], ["Ga", 0.0, 0.5, 0.2223], ["Ga", 0.1667, 0.8333, 0.2223], ["Ga", 0.0, 0.0, 0.2223], ["Ga", 0.1667, 0.3333, 0.2223], ["Ga", 0.3333, 0.6667, 0.2223], ["Ga", 0.3333, 0.1667, 0.2223], ["Ga", 0.5, 0.5, 0.2223], ["Ga", 0.6667, 0.8333, 0.2223], ["Ga", 0.5, 0.0, 0.2223], ["Ga", 0.6667, 0.3333, 0.2223], ["Ga", 0.8333, 0.6667, 0.2223], ["Ga", 0.8333, 0.1667, 0.2223], ["N", 0.1667, 0.6667, 0.236], ["N", 0.3333, 1.0, 0.236], ["N", 0.1667, 0.1667, 0.236], ["N", 0.3333, 0.5, 0.236], ["N", 0.5, 0.8333, 0.236], ["N", 0.5, 0.3333, 0.236], ["N", 0.6667, 0.6667, 0.236], ["N", 0.8333, 1.0, 0.236], ["N", 0.6667, 0.1667, 0.236], ["N", 0.8333, 0.5, 0.236], ["N", 0.0, 0.8333, 0.236], ["N", 1.0, 0.3333, 0.236], ["H", 0.3333, 1.0, 0.2578], ["H", 0.1667, 0.1667, 0.2578], ["H", 0.3333, 0.5, 0.2578], ["H", 0.5, 0.8333, 0.2578], ["H", 0.6667, 0.6667, 0.2578], ["H", 0.6667, 0.1667, 0.2578], ["H", 0.8333, 0.5, 0.2578], ["H", 0.0, 0.8333, 0.2578], ["H", 1.0, 0.3333, 0.2578], ["O", 0.1675, 0.3461, 0.6419], ["O", 0.3542, 0.1715, 0.641], ["O", 0.9435, 0.5595, 0.9007], ["Hf", 0.7122, 0.7586, 0.8341], ["O", 0.9221, 0.5142, 0.8379], ["Hf", 0.1582, 0.6676, 0.8849], ["O", 0.9923, 0.5249, 0.9569], ["O", 0.8747, 0.7973, 0.9177], ["Hf", 0.4744, 0.8066, 0.9352], ["O", 0.5166, 0.7194, 0.7474], ["O", 0.5306, 0.5027, 0.9607], ["O", 0.6463, 0.0713, 0.8551], ["Hf", 0.9903, 0.7031, 0.9358], ["O", 0.1218, 0.3465, 0.9583], ["Hf", 0.0228, 0.5549, 0.7203], ["O", 0.6273, 0.6686, 0.7978], ["Hf", 0.4826, 0.5403, 0.8795], ["O", 0.8056, 0.5791, 0.7758], ["Hf", 0.4744, 0.326, 0.9361], ["O", 0.1036, 0.8172, 0.8968], ["Hf", 0.2252, 0.9255, 0.7285], ["O", 0.3645, 0.1117, 0.7438], ["O", 0.1984, 0.3714, 0.8055], ["O", 0.9767, 0.3438, 0.6934], ["O", 0.6266, 0.556, 0.8524], ["O", 0.3452, 0.678, 0.9626], ["O", 0.8253, 0.2104, 0.961], ["Hf", 0.913, 0.9366, 0.7192], ["O", 0.3826, 0.2237, 0.8509], ["O", 0.5107, 0.9837, 0.9608], ["O", 0.5328, 0.6805, 0.9114], ["O", 0.814, 0.878, 0.7579], ["O", 0.5629, 0.4746, 0.7394], ["O", 0.4589, 0.4804, 0.6373], ["Hf", 0.5258, 0.1888, 0.6673], ["Hf", 0.8063, 0.1806, 0.7244], ["Hf", 0.4056, 0.3003, 0.7535], ["O", 0.7946, 0.6404, 0.6439], ["O", 0.3221, 0.7566, 0.9073], ["O", 0.7336, 0.2638, 0.802], ["Hf", 0.1685, 0.0231, 0.6629], ["O", 0.8257, 0.6563, 0.9627], ["Nb", 0.2947, 0.2698, 0.8219], ["O", 0.8985, 0.8858, 0.8111], ["O", 0.1842, 0.5253, 0.7392], ["O", 0.3677, 0.5172, 0.6933], ["Hf", 0.5213, 0.8826, 0.7676], ["Hf", 0.6573, 0.974, 0.6674], ["O", 0.3279, 0.1992, 0.961], ["Hf", 0.1623, 0.2776, 0.8905], ["O", 0.3658, 0.8462, 0.7392], ["Hf", 0.7896, 0.5201, 0.8694], ["O", 0.6611, 0.1513, 0.6908], ["O", 0.1969, 0.674, 0.6936], ["Hf", 0.4979, 0.1492, 0.8686], ["Hf", 0.6805, 0.6719, 0.937], ["O", 0.8046, 0.0148, 0.6979], ["O", 0.6384, 0.9912, 0.9131], ["Hf", 0.9885, 0.3634, 0.9329], ["Nb", 0.3589, 0.3824, 0.6695], ["O", 0.2312, 0.6445, 0.8471], ["Hf", 0.979, 0.8945, 0.8815], ["Nb", 0.9799, 0.0093, 0.7826], ["O", 0.3286, 0.9949, 0.6876], ["Nb", 0.9944, 0.3307, 0.6551], ["O", 0.162, 0.1065, 0.8056], ["Hf", 0.6873, 0.6537, 0.7593], ["O", 0.1813, 0.8616, 0.6401], ["O", 0.066, 0.9199, 0.6988], ["O", 0.6495, 0.8096, 0.9602], ["O", 0.3916, 0.8417, 0.7999], ["O", 0.0457, 0.4636, 0.7953], ["O", 0.7697, 0.7286, 0.7106], ["O", 0.9419, 0.1567, 0.7931], ["O", 0.1356, 0.8303, 0.9608], ["O", 0.6663, 0.3273, 0.8601], ["O", 0.6341, 0.5099, 0.9066], ["Hf", 0.7989, 0.0956, 0.8862], ["O", 0.3744, 0.9455, 0.8588], ["O", 0.855, 0.5198, 0.6973], ["O", 0.8749, 0.7327, 0.8556], ["O", 0.1198, 0.4554, 0.8955], ["O", 0.8375, 0.1657, 0.6406], ["O", 0.0743, 0.7271, 0.7396], ["O", 0.2421, 0.3157, 0.7513], ["O", 0.6508, 0.9267, 0.8118], ["O", 0.0764, 0.9789, 0.7515], ["O", 0.0227, 0.0161, 0.6393], ["O", 0.4821, 0.8265, 0.6871], ["O", 0.6259, 0.3055, 0.9603], ["O", 0.5282, 0.3743, 0.6828], ["Hf", 0.8642, 0.4637, 0.7966], ["Hf", 0.362, 0.6707, 0.7182], ["O", 0.9423, 0.2478, 0.8497], ["O", 0.8, 0.2645, 0.9081], ["O", 0.6576, 0.3082, 0.6395], ["O", 0.9775, 0.1793, 0.9108], ["O", 0.8158, 0.9349, 0.8682], ["Hf", 0.4558, 0.8486, 0.8385], ["Hf", 0.6485, 0.1572, 0.9375], ["Hf", 0.7818, 0.1349, 0.8193], ["O", 0.5022, 0.1812, 0.911], ["O", 0.2754, 0.4018, 0.8555], ["O", 0.5208, 0.7153, 0.854], ["O", 0.6748, 0.861, 0.6388], ["O", 0.4368, 0.3318, 0.7958], ["O", 0.3533, 0.3652, 0.9072], ["Hf", 0.728, 0.5714, 0.682], ["O", 0.9938, 0.4795, 0.6387], ["O", 0.9083, 0.3706, 0.7469], ["O", 0.1193, 0.097, 0.8747], ["O", 0.9669, 0.1537, 0.7393], ["Hf", 0.0892, 0.3458, 0.7636], ["Hf", 0.313, 0.8149, 0.6631], ["Hf", 0.1097, 0.4413, 0.8346], ["O", 0.5026, 0.0043, 0.6429], ["O", 0.3192, 0.6883, 0.6364], ["O", 0.669, 0.0653, 0.7533], ["O", 0.2247, 0.2085, 0.6843]]}, "structure_after_r2scan": {"lattice_angstrom": [[9.567, 5.524, 0.0], [-9.567, 5.524, 0.0], [0.0, 0.0, 46.741]], "sites_fractional": [["Ga", 0.0019, 0.5001, 0.5993], ["Ga", 0.1663, 0.8328, 0.6005], ["Ga", 0.0016, 0.9987, 0.6009], ["Ga", 0.1752, 0.3341, 0.5993], ["Ga", 0.3351, 0.6675, 0.5982], ["Ga", 0.3406, 0.1677, 0.6011], ["Ga", 0.5025, 0.4997, 0.5999], ["Ga", 0.6685, 0.8313, 0.5995], ["Ga", 0.5019, 0.998, 0.6008], ["Ga", 0.6702, 0.3339, 0.6027], ["Ga", 0.833, 0.6634, 0.6022], ["Ga", 0.8326, 0.1606, 0.5988], ["N", 0.1652, 0.6667, 0.586], ["N", 0.3362, 0.9995, 0.5871], ["N", 0.1728, 0.1666, 0.5871], ["N", 0.3364, 0.5007, 0.5859], ["N", 0.5033, 0.8353, 0.5858], ["N", 0.5048, 0.3332, 0.587], ["N", 0.6684, 0.6648, 0.5867], ["N", 0.8372, 0.9986, 0.5859], ["N", 0.6679, 0.1662, 0.5875], ["N", 0.8341, 0.4972, 0.5872], ["N", 0.9987, 0.8303, 0.5872], ["N", 0.0033, 0.3303, 0.5871], ["Ga", 0.1661, 0.6671, 0.5445], ["Ga", 0.3339, 0.0, 0.5452], ["Ga", 0.1676, 0.1663, 0.5451], ["Ga", 0.334, 0.5001, 0.5444], ["Ga", 0.5009, 0.8344, 0.5445], ["Ga", 0.5008, 0.3331, 0.5453], ["Ga", 0.6672, 0.6664, 0.545], ["Ga", 0.8342, 0.9997, 0.5446], ["Ga", 0.6663, 0.1669, 0.5453], ["Ga", 0.8327, 0.4996, 0.5454], ["Ga", 0.9993, 0.8324, 0.5454], ["Ga", 0.0007, 0.333, 0.5448], ["N", 0.0, 0.5, 0.531], ["N", 0.1667, 0.8333, 0.531], ["N", 0.0, 0.0, 0.531], ["N", 0.1667, 0.3333, 0.531], ["N", 0.3333, 0.6667, 0.531], ["N", 0.3333, 0.1667, 0.531], ["N", 0.5, 0.5, 0.531], ["N", 0.6667, 0.8333, 0.531], ["N", 0.5, 0.0, 0.531], ["N", 0.6667, 0.3333, 0.531], ["N", 0.8333, 0.6667, 0.531], ["N", 0.8333, 0.1667, 0.531], ["Ga", 0.0, 0.5, 0.4891], ["Ga", 0.1667, 0.8333, 0.4891], ["Ga", 0.0, 0.0, 0.4891], ["Ga", 0.1667, 0.3333, 0.4891], ["Ga", 0.3333, 0.6667, 0.4891], ["Ga", 0.3333, 0.1667, 0.4891], ["Ga", 0.5, 0.5, 0.4891], ["Ga", 0.6667, 0.8333, 0.4891], ["Ga", 0.5, 0.0, 0.4891], ["Ga", 0.6667, 0.3333, 0.4891], ["Ga", 0.8333, 0.6667, 0.4891], ["Ga", 0.8333, 0.1667, 0.4891], ["N", 0.1667, 0.6667, 0.4755], ["N", 0.3333, 1.0, 0.4755], ["N", 0.1667, 0.1667, 0.4755], ["N", 0.3333, 0.5, 0.4755], ["N", 0.5, 0.8333, 0.4755], ["N", 0.5, 0.3333, 0.4755], ["N", 0.6667, 0.6667, 0.4755], ["N", 0.8333, 1.0, 0.4755], ["N", 0.6667, 0.1667, 0.4755], ["N", 0.8333, 0.5, 0.4755], ["N", 0.0, 0.8333, 0.4755], ["N", 1.0, 0.3333, 0.4755], ["Ga", 0.1667, 0.6667, 0.4336], ["Ga", 0.3333, 1.0, 0.4336], ["Ga", 0.1667, 0.1667, 0.4336], ["Ga", 0.3333, 0.5, 0.4336], ["Ga", 0.5, 0.8333, 0.4336], ["Ga", 0.5, 0.3333, 0.4336], ["Ga", 0.6667, 0.6667, 0.4336], ["Ga", 0.8333, 1.0, 0.4336], ["Ga", 0.6667, 0.1667, 0.4336], ["Ga", 0.8333, 0.5, 0.4336], ["Ga", 0.0, 0.8333, 0.4336], ["Ga", 1.0, 0.3333, 0.4336], ["N", 0.0, 0.5, 0.4199], ["N", 0.1667, 0.8333, 0.4199], ["N", 0.0, 0.0, 0.4199], ["N", 0.1667, 0.3333, 0.4199], ["N", 0.3333, 0.6667, 0.4199], ["N", 0.3333, 0.1667, 0.4199], ["N", 0.5, 0.5, 0.4199], ["N", 0.6667, 0.8333, 0.4199], ["N", 0.5, 0.0, 0.4199], ["N", 0.6667, 0.3333, 0.4199], ["N", 0.8333, 0.6667, 0.4199], ["N", 0.8333, 0.1667, 0.4199], ["Ga", 0.0, 0.5, 0.378], ["Ga", 0.1667, 0.8333, 0.378], ["Ga", 0.0, 0.0, 0.378], ["Ga", 0.1667, 0.3333, 0.378], ["Ga", 0.3333, 0.6667, 0.378], ["Ga", 0.3333, 0.1667, 0.378], ["Ga", 0.5, 0.5, 0.378], ["Ga", 0.6667, 0.8333, 0.378], ["Ga", 0.5, 0.0, 0.378], ["Ga", 0.6667, 0.3333, 0.378], ["Ga", 0.8333, 0.6667, 0.378], ["Ga", 0.8333, 0.1667, 0.378], ["N", 0.1667, 0.6667, 0.3643], ["N", 0.3333, 1.0, 0.3643], ["N", 0.1667, 0.1667, 0.3643], ["N", 0.3333, 0.5, 0.3643], ["N", 0.5, 0.8333, 0.3643], ["N", 0.5, 0.3333, 0.3643], ["N", 0.6667, 0.6667, 0.3643], ["N", 0.8333, 1.0, 0.3643], ["N", 0.6667, 0.1667, 0.3643], ["N", 0.8333, 0.5, 0.3643], ["N", 0.0, 0.8333, 0.3643], ["N", 1.0, 0.3333, 0.3643], ["H", 0.3333, 1.0, 0.3425], ["H", 0.1667, 0.1667, 0.3425], ["H", 0.3333, 0.5, 0.3425], ["H", 0.5, 0.8333, 0.3425], ["H", 0.6667, 0.6667, 0.3425], ["H", 0.6667, 0.1667, 0.3425], ["H", 0.8333, 0.5, 0.3425], ["H", 0.0, 0.8333, 0.3425], ["H", 1.0, 0.3333, 0.3425], ["Ga", 0.001, 0.5068, 0.9984], ["Ga", 0.1681, 0.8365, 0.9994], ["Ga", 0.9991, 0.0019, 0.0065], ["Ga", 0.1626, 0.3392, 0.9973], ["Ga", 0.3323, 0.6673, 1.0], ["Ga", 0.3326, 0.1702, 0.9983], ["Ga", 0.5, 0.501, 0.9997], ["Ga", 0.6618, 0.8331, 0.9997], ["Ga", 0.4975, 0.998, 0.9998], ["Ga", 0.6618, 0.3332, 0.9997], ["Ga", 0.8301, 0.6656, 0.0026], ["Ga", 0.834, 0.1771, 0.9999], ["N", 0.1662, 0.6699, 0.0137], ["N", 0.3329, 0.0039, 0.0128], ["N", 0.1653, 0.1715, 0.0126], ["N", 0.3326, 0.499, 0.0128], ["N", 0.4995, 0.8349, 0.0145], ["N", 0.4978, 0.3348, 0.014], ["N", 0.6648, 0.669, 0.0143], ["N", 0.8311, 0.0043, 0.0123], ["N", 0.663, 0.167, 0.0137], ["N", 0.8308, 0.4983, 0.0135], ["N", 0.9988, 0.8347, 0.0146], ["N", 0.9995, 0.3402, 0.0139], ["Ga", 0.1664, 0.6665, 0.0551], ["Ga", 0.3337, 0.0008, 0.0548], ["Ga", 0.169, 0.17, 0.0554], ["Ga", 0.3333, 0.4997, 0.0548], ["Ga", 0.4995, 0.8335, 0.0556], ["Ga", 0.5001, 0.3338, 0.0553], ["Ga", 0.6655, 0.6665, 0.0557], ["Ga", 0.831, 0.0006, 0.0557], ["Ga", 0.6656, 0.1667, 0.0552], ["Ga", 0.8332, 0.4984, 0.0553], ["Ga", 0.0004, 0.8323, 0.0565], ["Ga", 0.0005, 0.335, 0.0551], ["N", 0.0, 0.5, 0.0693], ["N", 0.1667, 0.8333, 0.0693], ["N", 0.0, 0.0, 0.0693], ["N", 0.1667, 0.3333, 0.0693], ["N", 0.3333, 0.6667, 0.0693], ["N", 0.3333, 0.1667, 0.0693], ["N", 0.5, 0.5, 0.0693], ["N", 0.6667, 0.8333, 0.0693], ["N", 0.5, 0.0, 0.0693], ["N", 0.6667, 0.3333, 0.0693], ["N", 0.8333, 0.6667, 0.0693], ["N", 0.8333, 0.1667, 0.0693], ["Ga", 0.0, 0.5, 0.1111], ["Ga", 0.1667, 0.8333, 0.1111], ["Ga", 0.0, 0.0, 0.1111], ["Ga", 0.1667, 0.3333, 0.1111], ["Ga", 0.3333, 0.6667, 0.1111], ["Ga", 0.3333, 0.1667, 0.1111], ["Ga", 0.5, 0.5, 0.1111], ["Ga", 0.6667, 0.8333, 0.1111], ["Ga", 0.5, 0.0, 0.1111], ["Ga", 0.6667, 0.3333, 0.1111], ["Ga", 0.8333, 0.6667, 0.1111], ["Ga", 0.8333, 0.1667, 0.1111], ["N", 0.1667, 0.6667, 0.1248], ["N", 0.3333, 1.0, 0.1248], ["N", 0.1667, 0.1667, 0.1248], ["N", 0.3333, 0.5, 0.1248], ["N", 0.5, 0.8333, 0.1248], ["N", 0.5, 0.3333, 0.1248], ["N", 0.6667, 0.6667, 0.1248], ["N", 0.8333, 1.0, 0.1248], ["N", 0.6667, 0.1667, 0.1248], ["N", 0.8333, 0.5, 0.1248], ["N", 0.0, 0.8333, 0.1248], ["N", 1.0, 0.3333, 0.1248], ["Ga", 0.1667, 0.6667, 0.1667], ["Ga", 0.3333, 1.0, 0.1667], ["Ga", 0.1667, 0.1667, 0.1667], ["Ga", 0.3333, 0.5, 0.1667], ["Ga", 0.5, 0.8333, 0.1667], ["Ga", 0.5, 0.3333, 0.1667], ["Ga", 0.6667, 0.6667, 0.1667], ["Ga", 0.8333, 1.0, 0.1667], ["Ga", 0.6667, 0.1667, 0.1667], ["Ga", 0.8333, 0.5, 0.1667], ["Ga", 0.0, 0.8333, 0.1667], ["Ga", 1.0, 0.3333, 0.1667], ["N", 0.0, 0.5, 0.1804], ["N", 0.1667, 0.8333, 0.1804], ["N", 0.0, 0.0, 0.1804], ["N", 0.1667, 0.3333, 0.1804], ["N", 0.3333, 0.6667, 0.1804], ["N", 0.3333, 0.1667, 0.1804], ["N", 0.5, 0.5, 0.1804], ["N", 0.6667, 0.8333, 0.1804], ["N", 0.5, 0.0, 0.1804], ["N", 0.6667, 0.3333, 0.1804], ["N", 0.8333, 0.6667, 0.1804], ["N", 0.8333, 0.1667, 0.1804], ["Ga", 0.0, 0.5, 0.2223], ["Ga", 0.1667, 0.8333, 0.2223], ["Ga", 0.0, 0.0, 0.2223], ["Ga", 0.1667, 0.3333, 0.2223], ["Ga", 0.3333, 0.6667, 0.2223], ["Ga", 0.3333, 0.1667, 0.2223], ["Ga", 0.5, 0.5, 0.2223], ["Ga", 0.6667, 0.8333, 0.2223], ["Ga", 0.5, 0.0, 0.2223], ["Ga", 0.6667, 0.3333, 0.2223], ["Ga", 0.8333, 0.6667, 0.2223], ["Ga", 0.8333, 0.1667, 0.2223], ["N", 0.1667, 0.6667, 0.236], ["N", 0.3333, 1.0, 0.236], ["N", 0.1667, 0.1667, 0.236], ["N", 0.3333, 0.5, 0.236], ["N", 0.5, 0.8333, 0.236], ["N", 0.5, 0.3333, 0.236], ["N", 0.6667, 0.6667, 0.236], ["N", 0.8333, 1.0, 0.236], ["N", 0.6667, 0.1667, 0.236], ["N", 0.8333, 0.5, 0.236], ["N", 0.0, 0.8333, 0.236], ["N", 1.0, 0.3333, 0.236], ["H", 0.3333, 1.0, 0.2578], ["H", 0.1667, 0.1667, 0.2578], ["H", 0.3333, 0.5, 0.2578], ["H", 0.5, 0.8333, 0.2578], ["H", 0.6667, 0.6667, 0.2578], ["H", 0.6667, 0.1667, 0.2578], ["H", 0.8333, 0.5, 0.2578], ["H", 0.0, 0.8333, 0.2578], ["H", 1.0, 0.3333, 0.2578], ["O", 0.1771, 0.3391, 0.6407], ["O", 0.357, 0.1694, 0.6416], ["O", 0.9393, 0.5594, 0.9056], ["Hf", 0.7171, 0.7747, 0.8345], ["O", 0.9755, 0.5394, 0.8501], ["Hf", 0.1454, 0.6553, 0.8848], ["O", 0.9991, 0.5322, 0.9585], ["O", 0.8763, 0.8014, 0.9168], ["Hf", 0.47, 0.8106, 0.9337], ["O", 0.5284, 0.7327, 0.7464], ["O", 0.5352, 0.5055, 0.9603], ["O", 0.7134, 0.132, 0.8578], ["Hf", 0.9948, 0.7104, 0.9372], ["O", 0.1293, 0.355, 0.96], ["Hf", 0.0344, 0.5433, 0.719], ["O", 0.6354, 0.6646, 0.7999], ["Hf", 0.4885, 0.547, 0.8797], ["O", 0.7982, 0.531, 0.7858], ["Hf", 0.4794, 0.3306, 0.9347], ["O", 0.1022, 0.8138, 0.8966], ["Hf", 0.2299, 0.9219, 0.7295], ["O", 0.3855, 0.1184, 0.7389], ["O", 0.2425, 0.4113, 0.8055], ["O", 0.9913, 0.3207, 0.6924], ["O", 0.6431, 0.5755, 0.8549], ["O", 0.3481, 0.6828, 0.9621], ["O", 0.8296, 0.2147, 0.9616], ["Hf", 0.8844, 0.8813, 0.7151], ["O", 0.4191, 0.2506, 0.8492], ["O", 0.5115, 0.9899, 0.9602], ["O", 0.5345, 0.6848, 0.9121], ["O", 0.8482, 0.821, 0.756], ["O", 0.5609, 0.4723, 0.7427], ["O", 0.4786, 0.4793, 0.6388], ["Hf", 0.5284, 0.1747, 0.6692], ["Hf", 0.821, 0.1581, 0.7239], ["Hf", 0.3946, 0.291, 0.7497], ["O", 0.8153, 0.6338, 0.6404], ["O", 0.3214, 0.7649, 0.9056], ["O", 0.7716, 0.2348, 0.8058], ["Hf", 0.172, 0.0187, 0.6637], ["O", 0.831, 0.6676, 0.9633], ["Nb", 0.3157, 0.2831, 0.8207], ["O", 0.8847, 0.9378, 0.8087], ["O", 0.2081, 0.5396, 0.7413], ["O", 0.3735, 0.5039, 0.6945], ["Hf", 0.5163, 0.8841, 0.7653], ["Hf", 0.6612, 0.9666, 0.666], ["O", 0.3371, 0.1999, 0.9601], ["Hf", 0.165, 0.2781, 0.8887], ["O", 0.3674, 0.8457, 0.7371], ["Hf", 0.8056, 0.5499, 0.8728], ["O", 0.6711, 0.1428, 0.6908], ["O", 0.2034, 0.6556, 0.6921], ["Hf", 0.5492, 0.1846, 0.8644], ["Hf", 0.6835, 0.6793, 0.9375], ["O", 0.8011, 0.99, 0.696], ["O", 0.6437, 0.9949, 0.9139], ["Hf", 0.999, 0.3719, 0.9342], ["Nb", 0.368, 0.373, 0.6697], ["O", 0.2537, 0.6598, 0.849], ["Hf", 0.9914, 0.9026, 0.8817], ["Nb", 0.0043, 0.0256, 0.7765], ["O", 0.3315, 0.9883, 0.6867], ["Nb", 0.0033, 0.3204, 0.6541], ["O", 0.1664, 0.1218, 0.8094], ["Hf", 0.7057, 0.621, 0.7664], ["O", 0.1838, 0.8567, 0.6401], ["O", 0.0717, 0.9233, 0.701], ["O", 0.6539, 0.8161, 0.9604], ["O", 0.3875, 0.8247, 0.7982], ["O", 0.0425, 0.4628, 0.801], ["O", 0.7593, 0.6919, 0.7005], ["O", 0.9779, 0.186, 0.7896], ["O", 0.1445, 0.8395, 0.9613], ["O", 0.71, 0.3762, 0.8492], ["O", 0.6453, 0.5161, 0.9071], ["Hf", 0.8111, 0.1012, 0.8898], ["O", 0.4306, 0.9904, 0.8534], ["O", 0.866, 0.4999, 0.6955], ["O", 0.8922, 0.7477, 0.8535], ["O", 0.1279, 0.4643, 0.8974], ["O", 0.841, 0.1589, 0.6398], ["O", 0.0727, 0.7161, 0.7361], ["O", 0.2111, 0.2772, 0.754], ["O", 0.6487, 0.9227, 0.8182], ["O", 0.1238, 0.9745, 0.76], ["O", 0.0277, 0.0103, 0.6394], ["O", 0.4857, 0.8212, 0.6857], ["O", 0.6312, 0.3106, 0.9602], ["O", 0.5248, 0.3535, 0.6857], ["Hf", 0.8498, 0.432, 0.8132], ["Hf", 0.3777, 0.6673, 0.7169], ["O", 0.0056, 0.2563, 0.8524], ["O", 0.8127, 0.272, 0.9095], ["O", 0.6621, 0.3205, 0.6424], ["O", 0.994, 0.1884, 0.9131], ["O", 0.8345, 0.9533, 0.8669], ["Hf", 0.4463, 0.8364, 0.8371], ["Hf", 0.6542, 0.1644, 0.9376], ["Hf", 0.8318, 0.1108, 0.8224], ["O", 0.532, 0.2067, 0.9072], ["O", 0.2988, 0.4167, 0.8563], ["O", 0.5274, 0.7195, 0.855], ["O", 0.6763, 0.8527, 0.6375], ["O", 0.4396, 0.3164, 0.7916], ["O", 0.3575, 0.3696, 0.9072], ["Hf", 0.7341, 0.5342, 0.6752], ["O", 0.0003, 0.4711, 0.639], ["O", 0.94, 0.3488, 0.744], ["O", 0.1411, 0.0993, 0.8775], ["O", 0.9393, 0.0706, 0.7408], ["Hf", 0.1118, 0.375, 0.7685], ["Hf", 0.3127, 0.8053, 0.6631], ["Hf", 0.14, 0.4555, 0.8366], ["O", 0.5082, 0.0041, 0.6423], ["O", 0.3253, 0.6852, 0.6359], ["O", 0.6763, 0.0611, 0.7519], ["O", 0.2292, 0.2037, 0.6851]]}, "definitions": "The barrier for holes is the channel's valence edge less the insulator's, and that for electrons is the insulator's conduction edge less the channel's. By our own rule, the glass's valence edge passes over one filled level for every 20 anions, which in oxides usually puts it 0.2 to 0.7 eV under the highest, and with nitrogen can put it further. Its conduction edge passes over up to as many empty levels that are spread over fewer than ten atoms.", "run_times": ["r²SCAN and HSE06 on the channel's crystal (4 atoms): 11 s on 16 vCPUs (Intel Xeon).", "melt, quench and vibrations of the glass with PET-MAD, 6 runs (110 atoms): 1,547 to 1,748 s each on 4 vCPUs (AMD EPYC).", "r²SCAN relaxation of the glass in the DFT code, 6 runs (110 atoms): 543 to 1,457 s each on 16 vCPUs (Intel Xeon).", "levels of the glass in the DFT code, once with HSE06 and twice with dielectric-dependent PBE0, 6 runs (110 atoms): 823 to 1,585 s each on 16 vCPUs (Intel Xeon).", "melt and quench of the insulator on the channel with PET-MAD, 10 runs (287 atoms): 1,143 to 1,571 s each on 16 vCPUs (AMD EPYC).", "r²SCAN relaxation of the stack in the DFT code, 10 runs (377 atoms): 505 to 2,061 s each on 16 vCPUs (Intel Xeon)."]}